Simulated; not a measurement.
{"formula": "Ca5Ag2Zn", "space_group": "I4/mcm", "property": "relaxed structure and formation energy", "method": {"name": "r²SCAN", "program": "dft", "known_error": "On alloys and other crystals with few anions or none in our tests, it missed measured formation enthalpies by 0.05 eV per atom and volumes by 1.5% on average. Its competing phases and elements may have used any of our builds. Put on one zero, their energies agreed within 0.13 meV per atom in nine of ten, but about one magnetic run in fifty ended in another state."}, "notes": ["A learned potential took the relaxation's first steps, and DFT finished it. No distortion of lower symmetry was looked for, except any that an order of spins or orbitals brings, so the crystal may be unstable against one.", "The hull is built from a list of measured and predicted phases of these elements, in the same method. Most of those were relaxed by a learned potential and then loosely by DFT, which in a few left the potential's cell as it was.", "In our tests the cohesive energies of 22 transition metals missed by 0.4 eV per atom on average, and a compound carries its elements' errors in proportion.", "The states at the Fermi level are averaged over about 0.1 eV.", "A label such as Ca1 counts that element's sites, in the structure's order.", "The formation energy is relative to fcc Ca, fcc Ag and hcp Zn.", "Our list of phases has no other structure of this formula, so none was compared."], "values": {"formation_energy_eV_per_atom": -0.237, "energy_above_hull_meV_per_atom": 0, "cohesive_energy_eV_per_atom": 2.44, "band_gap_eV": 0.0, "states_at_fermi_level_per_eV_per_atom": 0.67, "unenhanced_sommerfeld_coefficient_mJ_per_K2_per_mol_of_atoms": 1.59, "density_g_per_cm3": 3.38, "volume_Å3_per_atom": 29.55, "magnetic_order": "none", "dimensions_of_bonding": 3, "is_polar": false, "nearest_neighbours_Å": {"Ag–Ag": 2.82, "Ca–Ag": 3.16, "Ca–Zn": 3.35}, "neighbours": {"Ca1": "4 Ag at 3.16 Å, 8 Ca at 3.67 Å and 2 Zn at 3.69 Å", "Ca2": "3 Ag (1 at 3.17 and 2 at 3.20 Å), 2 Zn at 3.35 Å and 11 Ca at 3.60 to 4.29 Å", "Ag": "1 Ag at 2.82 Å and 8 Ca (2 at 3.16, 2 at 3.17 and 4 at 3.20 Å)", "Zn": "10 Ca (8 at 3.35 and 2 at 3.69 Å)"}, "lowest_mixture_of_other_formulas": [{"formula": "Ca5Ag3", "space_group": "I4/mcm", "share_of_atoms": 0.5, "formation_energy_eV_per_atom": -0.257, "structure_is_from": "the Materials Project"}, {"formula": "Ca5AgZn2", "space_group": "I4/mcm", "share_of_atoms": 0.5, "formation_energy_eV_per_atom": -0.216, "structure_is_from": "Alexandria"}], "energy_above_that_mixture_meV_per_atom": 0}, "structure": {"cell": {"a": 8, "c": 14.774}, "sites": [["Ca", "4c", 0, 0, 0], ["Ca", "16l", 0.1688, 0.6688, 0.1453], ["Ag", "8h", 0.3755, 0.8755, 0], ["Zn", "4a", 0, 0, 0.25]], "relaxed_in": "r²SCAN", "before_relaxation": {"source": "a calculated one from the Alexandria database", "space_group": "I4/mcm", "cell": {"a": 8.036, "c": 14.782}, "sites": [["Ca", "4c", 0, 0, 0], ["Ca", "16l", 0.1677, 0.6677, 0.1459], ["Ag", "8h", 0.3737, 0.8737, 0], ["Zn", "4a", 0, 0, 0.25]]}}, "notes_on_the_results": {"notes": ["The relaxed crystal is itself among the listed phases, one from Alexandria.", "No lower state came from starting with parallel spins."]}, "run_times": {"relaxation_and_ground_state": ["The learned potential PET-MAD, first guess at the structure, which DFT may not use (16 atoms): 11 s on 4 vCPUs (AMD EPYC).", "r²SCAN single point, 5 runs (16 atoms): from 24 s (75 k-points, spin-polarised, light settings) to 2.1 min (3×3×3 k-mesh, spin-polarised) on 4 vCPUs (Intel Xeon), summing to 5.3 min.", "r²SCAN relaxation (16 atoms, 5×5×5 k-mesh, 4 steps): 18 s on 16 vCPUs (Intel Xeon).", "r²SCAN single point with band energies (16 atoms, 5×5×5 k-mesh, bands at 61 k-points): 23 s on 16 vCPUs (Intel Xeon).", "Together these used 33 vCPU-minutes."]}}